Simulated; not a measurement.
{"formula": "AgCoO2", "space_group": "P6_3/mmc", "property": "surface energy and band edges", "of": {"face": "(1 0 -1 1)", "terminations": ["O, with Ag (out of AgO) at 0.42 Å and Co at 0.62 Å beneath it as cut", "O (out of AgO), with Co at 1.00 Å beneath it as cut"]}, "method": {"name": "r²SCAN+U (U = 2.3 eV on Co) on a slab", "program": "dft"}, "notes": ["The cut isn't flat, but goes round some atoms.", "The slab's two sides differ, so its energy and stress are their means, and any pair of numbers is in the order of the terminations.", "With a U, the d or f electrons at a face may have several states, and no other was sought.", "The slab is bare and stoichiometric. A learned potential (PET-OMat) chose its cut.", "The remaining notes are on the crystal's structure and ground state.", "r²SCAN+U puts Cu's and Ag's filled d levels too high, so such a compound's gap is typically 0.8 to 1.5 eV too narrow, and can close."], "caution": "Some of these results are doubtful; see the notes after them.", "values": {"mean_surface_energy_J_per_m2": null, "ionisation_energy_eV": null, "electron_affinity_eV": null}, "structure": {"cell": {"a": 2.867, "c": 12.254}, "sites": [["Ag", "2c", "1/3", "2/3", 0.25], ["Co", "2a", 0, 0, 0], ["O", "4f", "1/3", "2/3", 0.0784]], "relaxed_in": "r²SCAN+U (U = 2.3 eV on Co)", "starting_structure": "a calculated one from the Materials Project", "slab": {"atoms": 64, "thickness_A": 19.5, "surface_cell": {"a": 2.87, "b": 12.59, "gamma": 83.5}}}, "ground_state": {"method": "r²SCAN+U", "program": "dft", "energy_above_hull_meV_per_atom": 0, "magnetic_order": "none"}, "notes_on_the_results": {"notes": ["As cut, the slab has an electric field inside, from a polar cut or from charge that passes between its sides, and it wasn't relaxed. Another termination of this face needn't have one. Such a field tilts a slab's levels, and makes its energy depend on its thickness. So its figures are unreliable, and none is given as a value.", "The cut breaks 11.2 Co–O (1.91 Å) and 2.8 Ag–O (2.10 Å) bonds per nm², besides 11.2 Ag–Ag (2.87 Å) contacts, for the two new faces together."], "on_the_method": {"known_error": "None applies, since it gives no value."}}, "run_times": {"this_property": ["The learned potential PET-OMat, first guess at the structure, which DFT may not use (8 atoms): 12 s on 4 vCPUs (Intel Xeon).", "The learned potential PET-OMat, screening and relaxations of candidate slabs, 4 runs (at most 128 atoms): from 36 s (1 face) to 6.5 min (13 faces) on 16 vCPUs, summing to 9.8 min.", "r²SCAN+U relaxation in a fixed cell, 6 runs (cell with vacuum): from 31 s (40 atoms, 12 k-points, 6 steps) to 1.7 min (128 atoms, 6 k-points, 4 steps) on 16 vCPUs (AMD EPYC), summing to 7.0 min.", "r²SCAN+U single point, 11 runs: from 6 s (8 atoms, 98 k-points) to 1.9 min (8 atoms, 2,565 k-points) on 4 vCPUs (AMD EPYC), summing to 5.3 min.", "r²SCAN+U single point, 9 runs (cell with vacuum): from 18 s (16 atoms, 361 k-points) to 5.2 min (64 atoms, 95 k-points) on 16 vCPUs (AMD EPYC), summing to 12 min.", "r²SCAN+U single point with band energies, 3 runs (cell with vacuum): from 78 s (64 atoms, 14 k-points, bands at 27 k-points) to 3.5 min (128 atoms, 8 k-points, bands at 22 k-points) on 16 vCPUs (AMD EPYC), summing to 6.8 min.", "r²SCAN+U single point with band energies, 2 runs (8 atoms, bands at 1 k-point): 6 s (128 k-points) and 6 s (98 k-points) on 4 vCPUs (AMD EPYC).", "HSE06 single point with band energies (8 atoms, 128 k-points, bands at 4 k-points): 11 s on 16 vCPUs (AMD EPYC).", "HSE06 single point, 2 runs (cell with vacuum): 5.0 min (40 atoms, 5 k-points) and 8.2 min (64 atoms, 3 k-points) on 16 vCPUs (AMD EPYC).", "HSE06 single point (80 atoms, 3 k-points, cell with vacuum): 16 min on 32 vCPUs (AMD EPYC).", "Together these used 22 vCPU-hours.", "These runs were for 5 cuts of its faces together."]}}